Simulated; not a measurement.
{"material": "amorphous Zr₅₈Si₂₃Ti₁₉ oxide", "nominal_atomic_percent": {"O": 66.67, "Si": 7.67, "Ti": 6.33, "Zr": 19.33}, "how_its_cells_were_made": "The learned potential PET-MAD-S 1.6 cooled 6 melts of about 100 atoms (starting temperature 3500 to 4400 K) at 77 to 97 K/ps, with its pressure corrected to DFT's, to 45% of their starting temperature, and then to 300 K in a few ps. VASP, in r²SCAN+rVV10 without spin, then relaxed each glass's atoms and volume at 0 K. Springs kept the hot anions from pairing. So fast a quench leaves more disorder than a real glass has, and the composition may really crystallise or unmix.", "cell": "Number 6 of 6. One cell's values scatter about the glass's.", "atoms_in_the_cell": {"O": 68, "Si": 8, "Ti": 6, "Zr": 20}, "structure": {"method": "A learned potential's quench, last relaxed in r²SCAN+rVV10 by our DFT code.", "cubic_cell_side_angstrom": 10.927, "positions_angstrom": {"O": [[6.9, 9.31, 4.63], [0.03, 3.5, 5.22], [7.14, 6.82, 3.92], [3.87, 10.9, 4.59], [0.16, 8.21, 9.89], [10.75, 8.07, 7.34], [8.68, 1.52, 9.19], [8.97, 9.37, 6.12], [5.79, 2.53, 8.79], [8.63, 8.88, 8.78], [6.77, 10.19, 7.46], [4.88, 0.08, 1.59], [2.76, 2.56, 3.7], [10.29, 10.68, 8.03], [0.59, 8.57, 4.2], [4.17, 0.38, 7.23], [2.53, 7.74, 8.63], [4.43, 5.72, 3.77], [6.03, 7.18, 9.75], [5.04, 5.38, 6.62], [9.93, 5.27, 2.9], [7.32, 7.25, 6.44], [1.27, 0.37, 2.75], [2.42, 3.0, 6.91], [0.94, 4.87, 8.78], [4.38, 8.21, 4.27], [2.95, 9.3, 2.57], [0.53, 1.63, 9.28], [7.18, 6.18, 1.04], [6.07, 4.55, 10.44], [8.59, 3.0, 0.95], [4.97, 8.23, 7.11], [3.73, 3.18, 1.41], [7.44, 4.46, 5.51], [10.08, 10.89, 10.75], [8.84, 2.95, 3.79], [8.72, 6.46, 8.98], [2.11, 8.95, 6.1], [8.92, 8.41, 3.02], [5.79, 8.43, 2.09], [0.19, 8.99, 1.6], [8.37, 8.47, 0.56], [1.36, 0.79, 5.3], [9.46, 4.19, 9.87], [10.12, 6.37, 0.71], [1.21, 3.87, 0.33], [0.15, 2.84, 2.37], [9.9, 6.82, 4.92], [6.63, 1.62, 6.64], [4.79, 2.99, 5.25], [1.76, 6.36, 10.78], [3.38, 4.63, 9.75], [9.86, 4.85, 7.07], [2.51, 8.79, 0.1], [7.42, 0.03, 1.2], [6.6, 0.74, 3.89], [4.54, 6.27, 0.92], [9.35, 0.58, 2.89], [1.55, 6.06, 5.92], [5.72, 10.78, 9.86], [7.64, 4.2, 8.22], [3.22, 1.9, 9.54], [1.92, 0.66, 0.35], [6.2, 2.0, 0.38], [1.79, 6.64, 2.66], [2.17, 10.48, 8.85], [9.35, 1.02, 5.59], [6.28, 3.41, 2.78]], "Si": [[9.06, 4.97, 8.47], [1.84, 4.89, 10.11], [1.97, 0.93, 9.63], [9.69, 9.26, 7.61], [5.99, 0.36, 0.45], [1.73, 7.77, 10.02], [10.08, 0.72, 9.31], [5.88, 6.09, 0.02]], "Ti": [[7.35, 7.59, 2.12], [0.67, 7.6, 5.83], [1.75, 9.91, 1.29], [9.47, 7.52, 10.33], [5.75, 0.7, 8.08], [8.28, 8.0, 4.88]], "Zr": [[6.16, 3.73, 6.76], [9.29, 4.64, 4.84], [3.27, 9.28, 7.65], [2.02, 10.06, 4.33], [1.94, 2.23, 1.84], [4.48, 3.17, 10.4], [3.71, 7.21, 2.51], [3.23, 1.74, 5.66], [5.29, 10.07, 3.4], [7.65, 3.02, 9.99], [4.5, 3.76, 3.35], [7.61, 1.98, 2.53], [10.59, 1.67, 4.22], [9.32, 10.12, 1.47], [10.82, 7.15, 2.76], [1.05, 4.37, 6.86], [5.46, 6.87, 5.41], [6.77, 8.14, 8.17], [10.17, 4.25, 1.09], [7.62, 0.15, 5.66]]}}, "density": {"method": "The volume that VASP's r²SCAN+rVV10 gave after the learned potential's quench.", "known_error": "It was 4% from the measured density (root mean square) in 45 oxide glasses and dense films.", "g_per_cm3": 4.36}, "thermal_conductivity": {"method": "Calculated by the harmonic theory of Allen and Feldman, in r²SCAN+rVV10 without spin, by our plane-wave PAW DFT code. That relaxed the cell's atoms again at its volume, to 0.003 eV/Å, and found its force constants by perturbation theory, at 500 eV and Γ. They were interpolated to 4×4×4 wavevectors, with the long-ranged forces of the Born charges. A mode's diffusivity sums its couplings to the others by the heat flux, and we gave that sum's delta function a Gaussian's standard deviation of 1.2 meV, which is four spacings of the lower half of the modes. The modes have Bose–Einstein statistics, and the structure is frozen at every temperature. Anharmonicity, the long free paths of sound waves, any electrons' heat and a film's interfaces are left out.", "known_error": "It usually reads low, and it failed its check on films. For about 55 bulk oxide glasses at room temperature, it gave a median 0.8 of the measured value, and 0.65 to 1.1 for eight in ten. About a quarter of those were measured as diffusivities, which we multiplied by our own heat capacities. For 19 oxide and nitride films the median was 0.8 too, but that range was 0.5 to 1.6, and it predicted the changes between one laboratory's films no better than assuming none. In–Zn and In–Ga–Zn oxides read 0.45 to 0.75, and no oxide of Hf or Zr could be checked. Other temperatures are nearly unchecked, and the cold values can be much lower still, as Si₃N₄'s was at 100 K.", "at_300_k_w_per_m_k": 0.874, "along_x_y_and_z_at_300_k_w_per_m_k": [0.852, 0.869, 0.902], "by_temperature_w_per_m_k": {"100 K": 0.431, "150 K": 0.601, "200 K": 0.722, "250 K": 0.81, "300 K": 0.874, "400 K": 0.958, "500 K": 1.01, "600 K": 1.04}}, "dielectric_response": {"method": "Perturbation theory in r²SCAN+rVV10 by our DFT code, on a shifted 2×2×2 mesh, with the ions' part from the harmonic modes at Γ. One soft mode can dominate that part in a cell.", "known_error": "These weren't themselves checked against measurements. In 356 oxide cells both constants were a median 2% above those of a method in VASP, whose static constant erred by about 25% against measured oxides. That one was 1.6 to 1.8 times too high for five of nine films with much La or Zr, and only 0.4 to 0.6 of the four highest measured constants, those of Nb₂O₅, SrTa₂O₆, LaLuO₃ and a bismuth borate.", "electronic_dielectric_constant": 4.04, "static_dielectric_constant": 14.9, "mean_born_charges_e": {"O": -2.34, "Si": 3.83, "Ti": 4.52, "Zr": 5.07}}, "run_times": ["r²SCAN+rVV10 relaxation, perturbation theory with a field and Allen–Feldman sums in our DFT code (102 atoms): 574 s on 16 vCPUs (AMD EPYC)."]}